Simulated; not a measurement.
{"formula": "Ba4Ge3S9Cl2", "space_group": "P6_3", "property": "relaxed structure and ground state", "method": {"name": "AM05", "program": "VASP 6.6.1", "in_general": "The crystal is relaxed with density functional theory in VASP, a plane-wave PAW code, using AM05, a GGA functional, with spin. DFT starts from a learned potential's guess (PET-MAD or PET-OMat) where that lies near the starting structure, and from the starting structure too where the guess goes far. A few collinear magnetic orders are tried wherever a moment survives, and the relaxation keeps the starting symmetry unless such an order lowers it. All this is at 0 K, for perfectly ordered crystals, without zero-point energy, spin–orbit coupling, a Hubbard U or long-range dispersion forces. VASP gives the energies, forces and stresses, and our own optimiser moves the atoms and the cell, with the stress corrected for the finite cutoff."}, "structure": {"cell": {"a": 9.868, "c": 12.11}, "sites": [["Ba", "2b", "1/3", "2/3", 0], ["Ba", "6c", 0.0778, 0.3297, 0.6818], ["Ge", "6c", 0.1139, 0.4491, 0.3462], ["S", "6c", 0.0691, 0.7439, 0.9384], ["S", "6c", 0.0808, 0.4227, 0.1683], ["S", "6c", 0.1176, 0.6683, 0.4074], ["Cl", "2a", 0, 0, 0.2088], ["Cl", "2b", "1/3", "2/3", 0.7406]], "relaxed_in": "AM05", "starting_structure": "a measured one from the Crystallography Open Database", "before_relaxation": {"space_group": "P6_3", "cell": {"a": 9.82, "c": 12.054}, "sites": [["Ba", "2b", "1/3", "2/3", 0], ["Ba", "6c", 0.0785, 0.329, 0.6831], ["Ge", "6c", 0.1159, 0.4481, 0.3511], ["S", "6c", 0.0699, 0.7499, 0.9385], ["S", "6c", 0.0866, 0.4256, 0.173], ["S", "6c", 0.1166, 0.6652, 0.4149], ["Cl", "2a", 0, 0, 0.2071], ["Cl", "2b", "1/3", "2/3", 0.7396]]}}, "values": {"volume_Å3_per_atom": 28.37, "density_g_per_cm3": 3.66, "band_gap_eV": 2.65, "least_direct_gap_eV": 2.71, "magnetic_order": "none"}, "measured": ["Measured at an unlisted temperature: a = 9.820 Å and c = 12.054 Å (Liu et al., Dalton Transactions, 2017; COD 7041862). The relaxed volume is 1.4% larger. In the measured cell, the relaxed fractional coordinates put every atom within 0.07 Å of its measured place."], "notes_on_the_results": {"notes": ["Relaxed Ba₄Ge₃S₉Cl₂: space group P6_3, 36 atoms in the primitive cell, 28.37 Å³ per atom, 3.66 g/cm³", "Neighbours: Ba1 has 1 Cl at 3.14 Å and 6 S (3 at 3.15 and 3 at 3.19 Å). Ba2 has 2 Cl at 2.96 and 3.09 Å and 7 S at 3.20 to 3.97 Å [1 more S at 4.59 Å]. Ge has 4 S (2 at 2.17 and 2 at 2.27 Å) [GeS₄ tetrahedron, angles 102 to 114°]. S1 has 1 Ge at 2.17 Å and 3 Ba (1 at 3.15, 1 at 3.20 and 1 at 3.58 Å). S2 has 1 Ge at 2.17 Å and 4 Ba at 3.19 to 3.61 Å. S3 has 2 Ge at 2.27 Å (111° apart) and 2 Ba at 3.35 and 3.97 Å. Cl1 has 3 Ba at 2.96 Å. Cl2 has 4 Ba (3 at 3.09 and 1 at 3.14 Å). The shortest Ge–Ge distance is 3.73 Å.", "Elemental S couldn't be calculated in AM05, so there is no formation energy.", "Elemental Cl couldn't be calculated in AM05, so there is no formation energy.", "Magnetism: no moments survive from a start with parallel spins.", "Band gap (AM05): 2.65 eV, indirect, from M to Γ. The least direct gap is 2.71 eV, at Γ."]}, "run_times": {"this_calculation": ["The learned potential PET-MAD, first guess at the structure, which DFT may not use (36 atoms): 14 s on 4 vCPUs (AMD EPYC).", "VASP, AM05 single point, 2 runs (36 atoms): 3.5 min (2×2×2 k-mesh, spin-polarised, light settings) and 5.7 min (3×3×3 k-mesh) on 32 vCPUs (AMD EPYC).", "The learned potential PET-OMat, finite-difference Hessian to precondition DFT's relaxation (36 atoms): 12 s on 4 vCPUs (AMD EPYC).", "VASP, AM05 relaxation (36 atoms, 2×2×2 k-mesh, 4 steps): 18 min on 32 vCPUs (AMD EPYC).", "VASP, AM05 single point with band energies (36 atoms, 18 k-points, bands at 61 k-points): 33 min on 32 vCPUs (AMD EPYC).", "Together these used 32 vCPU-hours."]}}